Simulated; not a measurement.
{"subject": "Diffusion of O along the coincidence interface of Cu(111) with Mo(110)", "series": ["Solutes and the host's own atoms diffusing along the coincidence interface of Cu(111) with Mo(110), in which the moving element changes", "Diffusion of O along interfaces of Cu (fcc), in which the liner or cap changes"], "method": "Plane-wave PAW r²SCAN, at a cutoff of 540 eV, with no spin–orbit coupling, zero-point energy, tunnelling or entropy. The periodic cell has 184 sites and one defect, 8.8 Å from its images. Its size is fixed, as are the atoms at its second interface, 12.6 Å away through the Cu and 9.0 Å on the other side. The perfect crystal's cell has 108 sites, and meshes that are about as dense. A learned potential proposed the defect's forms and the hops between them, some of several atoms at once, from 4.5 Å into the Cu, where heights are negative, to 1.0 Å beyond the interface. The guest wasn't tried on the sites of the Mo or inside that, where it may lie lower. An optimiser of ours then relaxed on r²SCAN's forces the forms that might be lowest, and the forms and saddles of the lowest routes, aiming at 0.03 eV/Å, on 3 k-points and with a Gaussian smearing of 0.25 eV. Those runs had no spin. Hops in which atoms pass from site to site in a ring round the cell were left out. Each relaxed hop was traced from end to end, in steps that move no atom by more than about 1 Å, so a short one may have no points but its ends and its top. No frequencies were calculated. Each energy is a single point on 24 k-points, with a search for lower electronic states, extrapolated from a smearing of 0.15 eV. There the program solves a few k-points and interpolates to the rest, and the search's trials take a coarser mesh. The other methods are such single points on r²SCAN's deciding structures, on 24 k-points, scaled to their own volume of Cu: PBEsol (510 eV, lengths × 0.9964) and RPBE (510 eV, lengths × 1.0269). Lengths, charges and moments are r²SCAN's. A route is a chain of hops that carries O on without end, at least partly along the named direction, and its migration barrier is its highest point over that defect's lowest form. Each activation energy counts from the lowest state in its own cell, so where the interface binds the mover it can have a higher one than the crystal and still carry more. An activation energy adds the cost of forming that defect from the lowest state of O in the same cell, with the host's atoms taken from or given to the perfect crystal. O was made to travel only as an interstitial.", "known_errors": "In random cases without a gap, a second search, twice as hard and on another potential, changed the easiest direction's value by 0.03 eV on average (2% of the mean value), and by over 0.1 eV in 4 of 32, and the other direction's by 0.02 eV on average (1% of the mean value), and by over 0.1 eV in 3 of 32. In tests, mostly of metals' grain boundaries, a new search in a cell of about twice the area changed the easiest direction's value by 0.15 eV on average (8% of the mean value), and by over 0.1 eV in 7 of 12, and the other direction's by 0.13 eV on average (6% of the mean value), and by over 0.1 eV in 3 of 11. One ordered boundary or interface at 0 K isn't a real one, which is more disordered and has many routes.", "lab_check": "This sort missed its lab check, of activation energies along wires' interfaces. Differences between liners or caps were off by 0.39 eV, or 128% of their measured size. Real liners and caps are often amorphous, and ours are crystals.", "clean_interface": {"method": "r²SCAN", "surface_cells_of_wire_and_partner": [10, 8], "angle_between_their_shortest_lattice_vectors_deg": 5.3, "wire_strain_percent": 0, "partner_principal_strains_percent": [0.3, -1.7], "wire_thickness_A": 12.6, "partner_thickness_A": 9.0, "wire_atoms_in_a_full_layer": 20, "wire_atoms_added_at_the_interface": 0, "wires_outer_layers": [{"atoms": 20, "spacing_from_the_partners_first_layer_A": 2.26}], "pairs_across_the_interface": {"Cu-Mo": {"shortest_A": 2.63, "within_3.43_A": {"pairs_per_nm2": 54.2, "mean_A": 2.83}}}, "work_of_separation_J_m2": 3.59, "work_of_parting_one_layer_within_the_wire_J_m2": 3.09, "found_by": "learned potentials' searches over translations and the number of the wire's atoms, with the lowest forms relaxed in r²SCAN. The orientation and termination were chosen, and the interface was kept sharp."}, "in_the_perfect_crystal": [{"defect": "O on a site", "searched": {"PET-MAD": {"starts": 5, "forms": 1}, "r²SCAN": {"forms": 1}}, "forms": [{"form": "A", "O": {"neighbours_A": {"Cu": [2.0, 2.0, 2.0, 2.0]}, "next_atom_beyond_those_A": 2.66, "Voronoi_volume_A3": 10.8, "from_the_nearest_Cu_site_A": 0.98, "Bader_charge_e": -1.06}, "over_the_lowest_form_eV": {"r²SCAN": 0.0}}], "lowest_form_over_the_lowest_state_of_O_here_eV": {"r²SCAN": 0.28, "PBEsol": 0.25, "RPBE": 0.21}}, {"defect": "O as an interstitial", "searched": {"PET-MAD": {"starts": 23, "forms": 2, "paths": 8}, "r²SCAN": {"forms": 2, "paths": 1}}, "forms": [{"form": "A", "O": {"neighbours_A": {"Cu": [1.96, 1.96, 1.96, 1.97, 1.97, 1.97]}, "next_atom_beyond_those_A": 3.13, "Voronoi_volume_A3": 7.6, "Bader_charge_e": -1.17}, "over_the_lowest_form_eV": {"r²SCAN": 0.0}}, {"form": "B", "O": {"neighbours_A": {"Cu": [1.85, 1.85, 1.85, 1.85]}, "next_atom_beyond_those_A": 2.99, "Voronoi_volume_A3": 9.1, "Bader_charge_e": -1.09}, "over_the_lowest_form_eV": {"r²SCAN": 0.46}}], "lowest_form_over_the_lowest_state_of_O_here_eV": {"r²SCAN": 0.0, "PBEsol": 0.0, "RPBE": 0.0}, "main_hops": [{"hop": 1, "between_forms": ["A", "B"], "atoms_that_move_A": [["O", 1.54]], "O_at_the_top": {"neighbours_A": {"Cu": [1.84, 1.84, 1.85, 2.1]}, "next_atom_beyond_those_A": 2.49, "Voronoi_volume_A3": 8.6, "Bader_charge_e": -1.1}, "top_over_its_two_ends_eV": {"r²SCAN": [0.59, 0.14]}, "top_over_the_lowest_form_eV": {"r²SCAN": 0.59}}], "lowest_route_in_any_direction": {"hops_in_a_repeat": 2, "repeat_A": 2.53, "highest_hop": 1, "migration_barrier_eV": {"r²SCAN": 0.59, "PBEsol": 0.57, "RPBE": 0.47}}}], "at_the_interface": [{"defect": "O on a site", "searched": {"PET-MAD": {"starts": 28, "forms": 13}, "r²SCAN": {"forms": 6}}, "forms": [{"form": "A", "O": {"height_A": -0.06, "neighbours_A": {"Mo": [2.01, 2.07, 2.11], "Cu": [2.08, 2.32]}, "next_atom_beyond_those_A": 3.03, "Voronoi_volume_A3": 11.6, "from_the_nearest_Cu_site_A": 1.32, "Bader_charge_e": -1.16}, "over_the_lowest_form_eV": {"r²SCAN": 0.0}}, {"form": "B", "O": {"height_A": -0.08, "neighbours_A": {"Mo": [2.01, 2.08, 2.12], "Cu": [2.07, 2.17]}, "next_atom_beyond_those_A": 3.05, "Voronoi_volume_A3": 11.5, "from_the_nearest_Cu_site_A": 1.52, "Bader_charge_e": -1.17}, "over_the_lowest_form_eV": {"r²SCAN": 0.03}}, {"form": "C", "O": {"height_A": -0.04, "neighbours_A": {"Mo": [2.01, 2.07, 2.09], "Cu": [2.12, 2.47]}, "next_atom_beyond_those_A": 2.93, "Voronoi_volume_A3": 11.8, "from_the_nearest_Cu_site_A": 1.14, "Bader_charge_e": -1.15}, "over_the_lowest_form_eV": {"r²SCAN": 0.08}}], "lowest_form_over_the_lowest_state_of_O_here_eV": {"r²SCAN": 0.0, "PBEsol": 0.07, "RPBE": 0.05}}, {"defect": "O as an interstitial", "searched": {"PET-MAD": {"starts": 108, "forms": 37, "paths": 103}, "r²SCAN": {"forms": 10, "paths": 6, "further_tops_looked_at": 5}}, "forms": [{"form": "A", "O": {"height_A": 0.07, "neighbours_A": {"Cu": [2.02, 2.03, 2.13], "Mo": [2.02, 2.08, 2.09]}, "next_atom_beyond_those_A": 3.11, "Voronoi_volume_A3": 8.9, "Bader_charge_e": -1.22}, "over_the_lowest_form_eV": {"r²SCAN": 0.0}}, {"form": "B", "O": {"height_A": 0.27, "neighbours_A": {"Mo": [2.03, 2.03, 2.33, 2.33], "Cu": [2.04, 2.05]}, "next_atom_beyond_those_A": 2.75, "Voronoi_volume_A3": 9.5, "Bader_charge_e": -1.22}, "over_the_lowest_form_eV": {"r²SCAN": 0.01}}, {"form": "C", "O": {"height_A": 0.27, "neighbours_A": {"Cu": [2.01, 2.11], "Mo": [2.03, 2.04, 2.3, 2.37]}, "next_atom_beyond_those_A": 2.66, "Voronoi_volume_A3": 9.5, "Bader_charge_e": -1.22}, "over_the_lowest_form_eV": {"r²SCAN": 0.03}}, {"form": "D", "O": {"height_A": 0.28, "neighbours_A": {"Mo": [2.03, 2.04, 2.25, 2.43], "Cu": [2.03, 2.07, 2.6]}, "next_atom_beyond_those_A": 2.94, "Voronoi_volume_A3": 9.4, "Bader_charge_e": -1.22}, "over_the_lowest_form_eV": {"r²SCAN": 0.05}}, {"form": "E", "O": {"height_A": 0.34, "neighbours_A": {"Cu": [1.96, 2.49, 2.5], "Mo": [2.02, 2.03, 2.19, 2.42]}, "next_atom_beyond_those_A": 3.07, "Voronoi_volume_A3": 9.8, "Bader_charge_e": -1.21}, "over_the_lowest_form_eV": {"r²SCAN": 0.09}}], "lowest_form_over_the_lowest_state_of_O_here_eV": {"r²SCAN": 0.0, "PBEsol": 0.0, "RPBE": 0.0}, "main_hops": [{"hop": 1, "between_forms": ["C", "B"], "atoms_that_move_A": [["O", 2.69]], "O_at_the_top": {"height_A": -0.11, "neighbours_A": {"Cu": [1.92, 1.94], "Mo": [1.97, 1.98]}, "next_atom_beyond_those_A": 2.51, "Voronoi_volume_A3": 9.5, "Bader_charge_e": -1.17}, "top_over_its_two_ends_eV": {"r²SCAN": [0.53, 0.55]}, "top_over_the_lowest_form_eV": {"r²SCAN": 0.56}}, {"hop": 2, "between_forms": ["B", "D"], "atoms_that_move_A": [["O", 2.73]], "O_at_the_top": {"height_A": -0.08, "neighbours_A": {"Cu": [1.9, 1.98], "Mo": [1.97, 1.98]}, "next_atom_beyond_those_A": 2.45, "Voronoi_volume_A3": 9.5, "Bader_charge_e": -1.18}, "top_over_its_two_ends_eV": {"r²SCAN": [0.58, 0.53]}, "top_over_the_lowest_form_eV": {"r²SCAN": 0.59}}, {"hop": 3, "between_forms": ["C", "E"], "atoms_that_move_A": [["O", 2.58]], "O_at_the_top": {"height_A": -0.08, "neighbours_A": {"Cu": [1.89, 2.03], "Mo": [1.97, 1.98]}, "next_atom_beyond_those_A": 2.5, "Voronoi_volume_A3": 9.6, "Bader_charge_e": -1.17}, "top_over_its_two_ends_eV": {"r²SCAN": [0.7, 0.64]}, "top_over_the_lowest_form_eV": {"r²SCAN": 0.74}}, {"hop": 4, "between_forms": ["A", "D"], "atoms_that_move_A": [["O", 3.17]], "O_at_the_top": {"height_A": -0.02, "neighbours_A": {"Cu": [1.87, 2.06], "Mo": [1.96, 1.97]}, "next_atom_beyond_those_A": 2.47, "Voronoi_volume_A3": 9.6, "Bader_charge_e": -1.17}, "top_over_its_two_ends_eV": {"r²SCAN": [0.8, 0.74]}, "top_over_the_lowest_form_eV": {"r²SCAN": 0.8}}, {"hop": 5, "between_forms": ["E", "C"], "atoms_that_move_A": [["O", 2.89]], "O_at_the_top": {"height_A": -0.03, "neighbours_A": {"Cu": [1.86, 2.2], "Mo": [1.95, 1.96]}, "next_atom_beyond_those_A": 2.58, "Voronoi_volume_A3": 9.9, "Bader_charge_e": -1.17}, "top_over_its_two_ends_eV": {"r²SCAN": [0.97, 1.03]}, "top_over_the_lowest_form_eV": {"r²SCAN": 1.06}}], "lowest_route_along_[-101]": {"hops_in_a_repeat": 8, "repeat_A": {"[-101]": 12.64, "[1-21]": 0.0}, "highest_hop": 4, "migration_barrier_eV": {"r²SCAN": 0.8, "PBEsol": 0.81, "RPBE": 0.59}}, "lowest_route_along_[1-21]": {"hops_in_a_repeat": 2, "repeat_A": {"[-101]": 0.0, "[1-21]": 4.38}, "highest_hop": 5, "migration_barrier_eV": {"r²SCAN": 1.06, "PBEsol": 1.07, "RPBE": 0.79}}}], "result": {"in the perfect crystal": {"carried_in_r²SCAN_by": "O as an interstitial", "activation_energy_eV": {"r²SCAN": 0.59, "PBEsol": 0.57, "RPBE": 0.47}}, "along [-101]": {"carried_in_r²SCAN_by": "O as an interstitial", "activation_energy_eV": {"r²SCAN": 0.8, "PBEsol": 0.81, "RPBE": 0.59}}, "along [1-21]": {"carried_in_r²SCAN_by": "O as an interstitial", "activation_energy_eV": {"r²SCAN": 1.06, "PBEsol": 1.07, "RPBE": 0.79}}, "segregation_energy_eV_negative_if_bound": {"r²SCAN": -1.61, "PBEsol": -1.72, "RPBE": -1.67}, "easiest_top_over_the_lowest_state_in_the_perfect_crystal_eV": {"r²SCAN": -0.81, "PBEsol": -0.91, "RPBE": -1.07}, "easiest_direction_less_the_perfect_crystal_eV": {"r²SCAN": 0.2, "PBEsol": 0.23, "RPBE": 0.13}, "agreement": "The methods agree on the sign. In r²SCAN, PBEsol and RPBE the activation energy is higher along the interface. They span 0.10 eV, or 43% of the largest.", "with_the_segregation_energy_counted": {"about": "That difference plus the segregation energy is the change in the activation energy of the flux of O, while it's dilute and in equilibrium with the perfect crystal. A strongly bound one soon fills its sites, and then gains less.", "easiest_direction_less_the_perfect_crystal_eV": {"r²SCAN": -1.41, "PBEsol": -1.49, "RPBE": -1.54}, "agreement": "The methods agree on the sign. In r²SCAN, PBEsol and RPBE that flux has a lower activation energy along the interface. They span 0.13 eV, or 8% of the largest."}, "log10_rates": {"about": "The common logarithm of (kT/h) exp(−E/kT), per second, with that activation energy as E. The prefactor is assumed, and entropies and correlation are left out, so it may be off by a few powers of ten.", "at_100_C": {"easiest direction": {"r²SCAN": 2.1, "PBEsol": 2.0, "RPBE": 4.9, "spread": 2.9}, "perfect crystal": {"r²SCAN": 4.9, "PBEsol": 5.2, "RPBE": 6.5, "spread": 1.6}}, "at_400_C": {"easiest direction": {"r²SCAN": 7.2, "PBEsol": 7.1, "RPBE": 8.7, "spread": 1.6}, "perfect crystal": {"r²SCAN": 8.7, "PBEsol": 8.9, "RPBE": 9.6, "spread": 0.9}}}}, "structures": {"of": "O as an interstitial, at the interface, relaxed in r²SCAN", "cell_A": [[0.0, 8.7579, 0.0], [-12.641, 0.0, 0.0], [0.0, 0.8356, 21.565]], "interface_at_z_A": 10.78, "symbols": "Cu Cu Cu Cu Cu Cu Cu Cu Cu Cu Mo Mo Mo Mo Mo Mo Mo Mo Cu Cu Cu Cu Cu Cu Cu Cu Cu Cu Mo Mo Mo Mo Mo Mo Mo Mo Cu Cu Cu Cu Cu Cu Cu Cu Cu Cu Cu Cu Cu Cu Cu Cu Cu Cu Cu Cu Cu Cu Cu Cu Cu Cu Cu Cu Cu Cu Cu Cu Cu Cu Cu Cu Cu Cu Cu Cu Cu Cu Cu Cu Cu Cu Cu Cu Cu Cu Mo Mo Mo Mo Mo Mo Mo Mo Mo Mo Mo Mo Mo Mo Mo Mo Mo Mo Mo Mo Mo Mo Mo Mo Cu Cu Cu Cu Cu Cu Cu Cu Cu Cu Cu Cu Cu Cu Cu Cu Cu Cu Cu Cu Cu Cu Cu Cu Cu Cu Cu Cu Cu Cu Cu Cu Cu Cu Cu Cu Cu Cu Cu Cu Cu Cu Cu Cu Cu Cu Cu Cu Cu Cu Mo Mo Mo Mo Mo Mo Mo Mo Mo Mo Mo Mo Mo Mo Mo Mo Mo Mo Mo Mo Mo Mo Mo Mo O", "lowest_form_A": [[-3.46, 3.55, 20.86], [-4.74, 1.41, 20.83], [-0.95, 3.27, 20.89], [-2.2, 1.24, 20.91], [-11.06, 3.08, 20.79], [-12.34, 0.94, 20.82], [-8.52, 3.27, 20.89], [-9.78, 0.94, 20.82], [-6.01, 3.55, 20.86], [-7.27, 1.24, 20.91], [-3.16, 2.21, 18.61], [-1.58, 4.44, 18.61], [-12.64, 2.3, 18.58], [-11.06, 4.5, 18.57], [-9.48, 2.3, 18.58], [-7.9, 4.44, 18.61], [-6.32, 2.21, 18.61], [-4.74, 4.38, 18.6], [-3.46, 7.93, 20.86], [-4.74, 5.79, 20.83], [-0.95, 7.64, 20.89], [-2.2, 5.62, 20.91], [-11.06, 7.46, 20.79], [-12.34, 5.32, 20.82], [-8.52, 7.64, 20.89], [-9.78, 5.32, 20.82], [-6.01, 7.93, 20.86], [-7.27, 5.62, 20.91], [-3.16, 6.59, 18.61], [-1.58, 8.82, 18.61], [-12.64, 6.68, 18.58], [-11.06, 8.88, 18.57], [-9.48, 6.68, 18.58], [-7.9, 8.82, 18.61], [-6.32, 6.59, 18.61], [-4.74, 8.76, 18.6], [-2.23, 1.84, 1.4], [-3.49, 4.06, 1.39], [-12.32, 1.74, 1.34], [-0.96, 3.97, 1.37], [-9.78, 1.74, 1.34], [-11.06, 3.91, 1.33], [-7.24, 1.84, 1.4], [-8.51, 3.97, 1.37], [-4.74, 1.89, 1.38], [-5.98, 4.07, 1.39], [-7.26, 3.28, 3.44], [-8.52, 1.07, 3.42], [-4.74, 3.3, 3.45], [-5.99, 1.1, 3.46], [-2.21, 3.28, 3.44], [-3.48, 1.1, 3.46], [-12.32, 3.24, 3.4], [-0.95, 1.07, 3.42], [-9.79, 3.24, 3.4], [-11.06, 1.05, 3.39], [-6.0, 2.56, 5.51], [-7.27, 0.35, 5.5], [-3.46, 2.56, 5.51], [-4.73, 0.37, 5.53], [-0.93, 2.53, 5.48], [-2.2, 0.35, 5.5], [-11.05, 2.52, 5.47], [-12.31, 0.33, 5.47], [-8.53, 2.53, 5.48], [-9.8, 0.33, 5.47], [-4.73, 1.85, 7.56], [-6.01, 4.06, 7.53], [-2.18, 1.82, 7.55], [-3.45, 4.06, 7.53], [-12.3, 1.76, 7.55], [-0.91, 3.97, 7.53], [-9.81, 1.76, 7.54], [-11.05, 3.93, 7.56], [-7.28, 1.83, 7.54], [-8.55, 3.98, 7.53], [-3.43, 1.27, 9.66], [-4.73, 3.36, 9.53], [-0.94, 1.03, 9.61], [-2.19, 3.35, 9.58], [-11.05, 0.88, 9.68], [-12.33, 3.11, 9.66], [-8.53, 1.05, 9.6], [-9.78, 3.11, 9.65], [-6.03, 1.28, 9.66], [-7.27, 3.36, 9.59], [-11.04, 2.28, 11.92], [-9.45, 4.45, 11.92], [-7.88, 2.25, 11.9], [-6.37, 4.38, 11.94], [-4.72, 2.1, 11.94], [-3.07, 4.38, 11.94], [-1.56, 2.26, 11.9], [-12.62, 4.45, 11.92], [-12.62, 2.26, 14.13], [-11.05, 4.46, 14.13], [-9.47, 2.26, 14.13], [-7.9, 4.43, 14.15], [-6.31, 2.22, 14.14], [-4.73, 4.4, 14.17], [-3.14, 2.22, 14.14], [-1.56, 4.43, 14.15], [-1.57, 2.25, 16.39], [-12.63, 4.46, 16.37], [-11.05, 2.28, 16.37], [-9.47, 4.46, 16.38], [-7.89, 2.25, 16.38], [-6.31, 4.42, 16.39], [-4.73, 2.22, 16.39], [-3.14, 4.42, 16.39], [-2.23, 6.22, 1.39], [-3.49, 8.44, 1.39], [-12.32, 6.12, 1.34], [-0.96, 8.35, 1.37], [-9.79, 6.12, 1.34], [-11.06, 8.29, 1.32], [-7.24, 6.22, 1.39], [-8.51, 8.35, 1.37], [-4.74, 6.27, 1.38], [-5.98, 8.44, 1.39], [-7.26, 7.66, 3.44], [-8.53, 5.45, 3.42], [-4.74, 7.68, 3.46], [-5.99, 5.49, 3.45], [-2.21, 7.66, 3.44], [-3.48, 5.49, 3.45], [-12.32, 7.63, 3.4], [-0.94, 5.45, 3.42], [-9.79, 7.63, 3.4], [-11.06, 5.43, 3.4], [-6.0, 6.94, 5.5], [-7.27, 4.74, 5.48], [-3.46, 6.94, 5.5], [-4.73, 4.76, 5.5], [-0.92, 6.91, 5.47], [-2.19, 4.74, 5.48], [-11.05, 6.9, 5.46], [-12.31, 4.71, 5.47], [-8.54, 6.91, 5.47], [-9.8, 4.71, 5.47], [-4.73, 6.26, 7.55], [-6.01, 8.43, 7.58], [-2.15, 6.22, 7.52], [-3.45, 8.42, 7.58], [-12.29, 6.13, 7.55], [-0.9, 8.36, 7.54], [-9.82, 6.13, 7.54], [-11.05, 8.31, 7.56], [-7.31, 6.22, 7.52], [-8.56, 8.36, 7.54], [-3.36, 5.7, 9.52], [-4.73, 7.93, 9.7], [-0.93, 5.4, 9.61], [-2.18, 7.76, 9.63], [-11.05, 5.25, 9.7], [-12.32, 7.48, 9.65], [-8.54, 5.42, 9.6], [-9.78, 7.49, 9.65], [-6.11, 5.71, 9.53], [-7.28, 7.77, 9.63], [-11.04, 6.68, 11.92], [-9.47, 8.84, 11.9], [-7.9, 6.6, 11.92], [-6.31, 8.76, 11.93], [-4.72, 6.66, 12.06], [-3.14, 8.76, 11.92], [-1.54, 6.61, 11.92], [-12.61, 8.84, 11.91], [-12.62, 6.65, 14.14], [-11.05, 8.84, 14.13], [-9.47, 6.64, 14.14], [-7.89, 8.81, 14.14], [-6.31, 6.6, 14.16], [-4.73, 8.81, 14.19], [-3.14, 6.6, 14.16], [-1.56, 8.82, 14.14], [-1.56, 6.63, 16.39], [-12.63, 8.84, 16.37], [-11.05, 6.66, 16.37], [-9.47, 8.84, 16.37], [-7.89, 6.63, 16.39], [-6.31, 8.8, 16.39], [-4.73, 6.6, 16.39], [-3.15, 8.8, 16.39], [-4.72, 5.04, 10.85]], "top_of_the_easiest_route_A": [[-3.46, 3.55, 20.86], [-4.74, 1.41, 20.83], [-0.95, 3.27, 20.89], [-2.2, 1.24, 20.91], [-11.06, 3.08, 20.79], [-12.34, 0.94, 20.82], [-8.52, 3.27, 20.89], [-9.78, 0.94, 20.82], [-6.01, 3.55, 20.86], [-7.27, 1.24, 20.91], [-3.16, 2.21, 18.61], [-1.58, 4.44, 18.61], [-12.64, 2.3, 18.58], [-11.06, 4.5, 18.57], [-9.48, 2.3, 18.58], [-7.9, 4.44, 18.61], [-6.32, 2.21, 18.61], [-4.74, 4.38, 18.6], [-3.46, 7.93, 20.86], [-4.74, 5.79, 20.83], [-0.95, 7.64, 20.89], [-2.2, 5.62, 20.91], [-11.06, 7.46, 20.79], [-12.34, 5.32, 20.82], [-8.52, 7.64, 20.89], [-9.78, 5.32, 20.82], [-6.01, 7.93, 20.86], [-7.27, 5.62, 20.91], [-3.16, 6.59, 18.61], [-1.58, 8.82, 18.61], [-12.64, 6.68, 18.58], [-11.06, 8.88, 18.57], [-9.48, 6.68, 18.58], [-7.9, 8.82, 18.61], [-6.32, 6.59, 18.61], [-4.74, 8.76, 18.6], [-2.28, 1.84, 1.39], [-3.54, 4.07, 1.38], [-12.38, 1.74, 1.34], [-1.01, 3.98, 1.37], [-9.84, 1.74, 1.35], [-11.1, 3.92, 1.33], [-7.29, 1.84, 1.4], [-8.56, 3.98, 1.37], [-4.79, 1.89, 1.38], [-6.04, 4.07, 1.39], [-7.36, 3.29, 3.44], [-8.62, 1.08, 3.43], [-4.83, 3.3, 3.44], [-6.09, 1.11, 3.45], [-2.31, 3.28, 3.43], [-3.58, 1.1, 3.45], [-12.42, 3.25, 3.4], [-1.05, 1.08, 3.42], [-9.89, 3.25, 3.41], [-11.16, 1.06, 3.4], [-6.15, 2.57, 5.48], [-7.41, 0.38, 5.52], [-3.61, 2.55, 5.48], [-4.88, 0.36, 5.51], [-1.08, 2.53, 5.48], [-2.34, 0.35, 5.5], [-11.21, 2.52, 5.47], [-12.47, 0.34, 5.48], [-8.68, 2.56, 5.49], [-9.95, 0.35, 5.47], [-4.92, 1.85, 7.52], [-6.28, 4.12, 7.43], [-2.37, 1.79, 7.54], [-3.64, 4.03, 7.51], [-12.5, 1.75, 7.57], [-1.1, 3.96, 7.54], [-10.0, 1.8, 7.53], [-11.26, 3.95, 7.54], [-7.45, 1.89, 7.57], [-8.77, 4.04, 7.53], [-3.69, 1.12, 9.56], [-5.21, 3.49, 9.34], [-1.2, 0.93, 9.68], [-2.35, 3.23, 9.54], [-11.27, 0.93, 9.65], [-12.53, 3.08, 9.7], [-8.76, 1.2, 9.6], [-10.02, 3.24, 9.6], [-6.25, 1.31, 9.68], [-7.57, 3.51, 9.66], [-10.96, 2.28, 11.91], [-9.37, 4.43, 11.9], [-7.8, 2.19, 11.91], [-6.24, 4.39, 11.94], [-4.69, 2.08, 12.0], [-2.95, 4.55, 12.0], [-1.43, 2.27, 11.97], [-12.54, 4.5, 11.92], [-12.57, 2.28, 14.14], [-10.98, 4.46, 14.13], [-9.41, 2.25, 14.13], [-7.83, 4.41, 14.13], [-6.26, 2.2, 14.15], [-4.67, 4.41, 14.16], [-3.09, 2.24, 14.15], [-1.5, 4.47, 14.17], [-1.53, 2.26, 16.39], [-12.59, 4.47, 16.38], [-11.01, 2.28, 16.37], [-9.43, 4.46, 16.37], [-7.86, 2.24, 16.38], [-6.28, 4.41, 16.39], [-4.7, 2.22, 16.39], [-3.11, 4.42, 16.4], [-2.28, 6.22, 1.39], [-3.54, 8.44, 1.38], [-12.38, 6.12, 1.34], [-1.01, 8.36, 1.37], [-9.84, 6.13, 1.34], [-11.11, 8.3, 1.32], [-7.29, 6.23, 1.4], [-8.56, 8.36, 1.38], [-4.79, 6.27, 1.38], [-6.04, 8.44, 1.4], [-7.36, 7.67, 3.46], [-8.64, 5.47, 3.41], [-4.83, 7.67, 3.46], [-6.1, 5.5, 3.44], [-2.31, 7.66, 3.44], [-3.58, 5.49, 3.44], [-12.42, 7.63, 3.4], [-1.05, 5.46, 3.42], [-9.9, 7.64, 3.4], [-11.16, 5.44, 3.39], [-6.14, 6.95, 5.52], [-7.45, 4.78, 5.45], [-3.61, 6.92, 5.51], [-4.88, 4.76, 5.48], [-1.08, 6.91, 5.48], [-2.34, 4.73, 5.48], [-11.21, 6.91, 5.46], [-12.46, 4.72, 5.47], [-8.69, 6.94, 5.48], [-9.96, 4.73, 5.46], [-4.93, 6.23, 7.57], [-6.19, 8.45, 7.59], [-2.36, 6.17, 7.55], [-3.64, 8.38, 7.55], [-12.5, 6.14, 7.56], [-1.11, 8.33, 7.57], [-10.01, 6.18, 7.52], [-11.25, 8.33, 7.54], [-7.48, 6.28, 7.56], [-8.73, 8.42, 7.54], [-3.71, 5.61, 9.59], [-4.96, 7.87, 9.67], [-1.17, 5.33, 9.65], [-2.43, 7.6, 9.62], [-11.26, 5.32, 9.65], [-12.53, 7.47, 9.68], [-8.76, 5.59, 9.6], [-10.0, 7.62, 9.6], [-6.24, 5.77, 9.7], [-7.52, 7.88, 9.66], [-10.96, 6.67, 11.91], [-9.39, 8.81, 11.9], [-7.8, 6.56, 11.91], [-6.24, 8.72, 11.94], [-4.62, 6.62, 11.95], [-3.07, 8.81, 11.92], [-1.45, 6.69, 11.92], [-12.54, 8.88, 11.92], [-12.56, 6.67, 14.14], [-10.99, 8.84, 14.13], [-9.41, 6.63, 14.13], [-7.84, 8.79, 14.14], [-6.25, 6.59, 14.15], [-4.68, 8.77, 14.19], [-3.08, 6.63, 14.18], [-1.52, 8.83, 14.16], [-1.54, 6.64, 16.4], [-12.6, 8.85, 16.37], [-11.01, 6.66, 16.37], [-9.44, 8.84, 16.37], [-7.86, 6.62, 16.38], [-6.28, 8.79, 16.39], [-4.7, 6.59, 16.4], [-3.12, 8.81, 16.4], [-4.0, 3.45, 10.76]]}, "run_times": ["search for forms and paths on the learned potential PET-MAD, 15 runs (108 to 185 atoms): 1 to 566 s each on 8 vCPUs (AMD EPYC, AMD EPYC 9755, Intel Xeon).", "search for forms and paths on the learned potential PET-MAD (185 atoms): 3,165 s on 16 vCPUs (Intel Xeon Platinum 8259CL).", "force constants on the learned potential PET-MAD, from which DFT's optimiser starts, 11 runs (184 to 185 atoms): 68 to 393 s each on 8 vCPUs (AMD EPYC 9755).", "r²SCAN relaxations of forms, paths and saddles in the DFT code, 12 runs (184 to 185 atoms): 27 to 249 s each on one H100.", "r²SCAN single point, with a search for lower electronic states, in the DFT code, 18 runs (108 to 185 atoms): 37 to 83 s each on one H100.", "PBEsol stresses of the perfect crystal, for its lattice, in the DFT code (1 atoms): 4 s on 16 vCPUs (AMD EPYC).", "PBEsol single point, with a search for lower electronic states, in the DFT code, 10 runs (108 to 185 atoms): 23 to 35 s each on one H100.", "RPBE stresses of the perfect crystal, for its lattice, in the DFT code (1 atoms): 5 s on 16 vCPUs (AMD EPYC).", "RPBE single point, with a search for lower electronic states, in the DFT code, 10 runs (108 to 185 atoms): 26 to 48 s each on one H100.", "r²SCAN relaxations of forms, paths and saddles in the DFT code, 4 runs (108 to 109 atoms): 211 to 590 s each on 8 vCPUs (AMD EPYC, Intel Xeon).", "r²SCAN single point, with a search for lower electronic states, in the DFT code (108 atoms): 441 s on 16 vCPUs (AMD EPYC).", "PBEsol single point, with a search for lower electronic states, in the DFT code (108 atoms): 281 s on 16 vCPUs (AMD EPYC).", "RPBE single point, with a search for lower electronic states, in the DFT code (108 atoms): 298 s on 16 vCPUs (AMD EPYC)."]}